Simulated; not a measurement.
{"formula": "Cu8Au4Ge", "space_group": "Pmm2", "property": "Mössbauer parameters", "of": {"nucleus": "197Au"}, "method": {"name": "r²SCAN", "program": "dft", "known_error": "Those of linear gold(I) were 11 to 38% too small, and those of square-planar gold(III) up to 1.9 mm/s off, most of all where the measured one is near zero."}, "notes": ["Spin–orbit coupling is left out, which can move the gradients at and beside Au. In our tests it moved some heavy elements' by next to nothing, and Bi's in Bi₂Se₃ by over half.", "Where the asymmetry is near 1, the signs and Vzz's axis say little."], "caution": "Some of these results are doubtful; see the notes after them.", "values": {"sites": {"Au1": {"isomer_shift_mm_per_s": null, "quadrupole_splitting_mm_per_s": -0.29, "Vzz_1e21_V_per_m2": -2.72, "asymmetry": 0.35, "Vzz_axis": "along a"}, "Au2": {"isomer_shift_mm_per_s": null, "quadrupole_splitting_mm_per_s": -0.66, "Vzz_1e21_V_per_m2": -5.55, "asymmetry": 0.88, "Vzz_axis": "along b"}, "Au3": {"isomer_shift_mm_per_s": null, "quadrupole_splitting_mm_per_s": 0.46, "Vzz_1e21_V_per_m2": 4.03, "asymmetry": 0.71, "Vzz_axis": "along b"}, "Au4": {"isomer_shift_mm_per_s": null, "quadrupole_splitting_mm_per_s": 0.69, "Vzz_1e21_V_per_m2": 6.4, "asymmetry": 0.35, "Vzz_axis": "along c"}}}, "structure": {"cell": {"a": 3.72, "b": 3.698, "c": 13.594}, "sites": [["Cu", "1a", 0, 0, 0], ["Cu", "1a", 0, 0, 0.2757], ["Cu", "1b", 0, 0.5, 0.4137], ["Cu", "1b", 0, 0.5, 0.709], ["Cu", "1c", 0.5, 0, 0.1368], ["Cu", "1c", 0.5, 0, 0.7081], ["Cu", "1d", 0.5, 0.5, 0.2745], ["Cu", "1d", 0.5, 0.5, 0.5669], ["Au", "1a", 0, 0, 0.5685], ["Au", "1b", 0, 0.5, 0.1368], ["Au", "1c", 0.5, 0, 0.413], ["Au", "1d", 0.5, 0.5, 0.9686], ["Ge", "1a", 0, 0, 0.829]], "relaxed_in": "r²SCAN", "starting_structure": "a calculated one from the Alexandria database"}, "ground_state": {"method": "r²SCAN", "program": "dft", "energy_above_hull_meV_per_atom": 90, "magnetic_order": "none"}, "notes_on_the_results": {"notes": ["The parameters are for atoms at rest. Velocities are for the γ ray of 77.3 keV. The splitting has the sign of eQVzz, for the ground level's tabulated quadrupole moment Q of +547 mb (Stone, IAEA, INDC(NDS)-0833, 2021). A site's number counts its element's sites in the structure's order.", "At Au1 the isomer shift comes out as +2.38 mm/s.", "At Au1, a coarser mesh of k-points changes the quadrupole splitting by 0.02 mm/s.", "At Au2 the isomer shift comes out as +2.43 mm/s.", "At Au2, a coarser mesh of k-points changes the quadrupole splitting by 0.06 mm/s.", "At Au3 the isomer shift comes out as +2.34 mm/s.", "At Au3, a coarser mesh of k-points changes the quadrupole splitting by 0.04 mm/s.", "At Au4 the isomer shift comes out as +0.97 mm/s.", "By Löwdin's projections in the DFT code, Au2's d orbitals hold 9.75 electrons, and dxy + dx²−y² − (dxz + dyz)/2 − dz² is +0.01, with z along the axis of Vzz; Au3's d orbitals hold 9.75 electrons, and dxy + dx²−y² − (dxz + dyz)/2 − dz² is −0.01, with z along the axis of Vzz; Au4's d orbitals hold 9.77 electrons, and dxy + dx²−y² − (dxz + dyz)/2 − dz² is −0.02, with z along the axis of Vzz. These counts move charge from anions to cations, so they compare only between sites with like neighbours, and to about 0.03 electron. A positive imbalance makes Vzz more positive, but uneven p orbitals, which aren't counted, often outweigh it.", "The isomer shift is against a source in Pt, from the density at the nucleus by a straight line that is fitted to the measured shifts of 12 sites. It misses those by nearly a fifth of their range, so the shift isn't given as a value."]}, "run_times": {"this_property": ["r²SCAN single point with electric field gradients (13 atoms, 1,014 k-points): 2.5 min on 4 vCPUs (Intel Xeon).", "r²SCAN single point with electric field gradients on a coarser k-mesh as a check (13 atoms, 462 k-points): 2.1 min on 4 vCPUs (Intel Xeon).", "r²SCAN single point (13 atoms, 462 k-points): 73 s on 16 vCPUs (Intel Xeon).", "Together these used 38 vCPU-minutes."]}}